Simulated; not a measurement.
{"formula": "Sr2Pd4In3Sn", "space_group": "P-4m2", "property": "electric field gradients and quadrupole couplings", "method": {"name": "r²SCAN", "program": "our DFT code", "known_error": "In our tests on 74 crystals, 83 quadrupole couplings of various elements lay typically 10% from the measured ones, and within 25% four times in five, though small ones can be far off."}, "notes": ["The gradients are for atoms at rest. Vzz is the tensor's principal value of largest size. A coupling is the size of eQVzz/h, for the isotope's tabulated quadrupole moment Q (Stone, IAEA, INDC(NDS)-0833, 2021). A site's number counts its element's sites in the structure's order.", "Spin–orbit coupling is left out, which can move the gradients at and beside In and Sn. In our tests it moved some heavy elements' by next to nothing, and Bi's in Bi₂Se₃ by over half."], "caution": "Some of these results are doubtful; see the notes after them.", "values": {"sites": {"Sr": {"Vzz_1e21_V_per_m2": -0.32, "asymmetry": 0.53, "isotope": "87Sr", "quadrupole_coupling_size_MHz": 2.38, "highest_NQR_line_MHz": 0.387}, "Pd1": {"Vzz_1e21_V_per_m2": 7.03, "asymmetry": 0.0, "isotope": "105Pd", "quadrupole_coupling_size_MHz": 112, "highest_NQR_line_MHz": 33.6}, "Pd2": {"Vzz_1e21_V_per_m2": 6.74, "asymmetry": 0.0, "isotope": "105Pd", "quadrupole_coupling_size_MHz": 108, "highest_NQR_line_MHz": 32.3}, "Pd3": {"Vzz_1e21_V_per_m2": 2.85, "asymmetry": 0.32, "isotope": "105Pd", "quadrupole_coupling_size_MHz": 45.5, "highest_NQR_line_MHz": 13.4}, "In1": {"Vzz_1e21_V_per_m2": 0.55, "asymmetry": 0.0, "Vzz_axis": "along c", "isotope": "115In", "quadrupole_coupling_size_MHz": 10.3, "highest_NQR_line_MHz": 1.72}, "In2": {"Vzz_1e21_V_per_m2": -3.71, "asymmetry": 0.02, "Vzz_axis": "along c (towards a neighbouring Pd)", "isotope": "115In", "quadrupole_coupling_size_MHz": 69.2, "highest_NQR_line_MHz": 11.5}, "Sn": {"Vzz_1e21_V_per_m2": -5.5, "asymmetry": 0.0}}}, "structure": {"cell": {"a": 4.739, "c": 10.443}, "sites": [["Sr", "2g", 0, 0.5, 0.2387], ["Pd", "1a", 0, 0, 0], ["Pd", "1b", 0.5, 0.5, 0], ["Pd", "2g", 0, 0.5, 0.6256], ["In", "1c", 0.5, 0.5, 0.5], ["In", "2g", 0, 0.5, 0.8804], ["Sn", "1d", 0, 0, 0.5]], "relaxed_in": "r²SCAN", "starting_structure": "a calculated one from the Alexandria database"}, "ground_state": {"method": "r²SCAN", "program": "our DFT code", "energy_above_hull_meV_per_atom": 27, "magnetic_order": "none"}, "notes_on_the_results": {"notes": ["At In1, a coarser mesh of k-points changes the gradient by 10%.", "By Löwdin's projections, In1's p orbital along the axis of Vzz holds 0.73 electrons, and the two across it 0.67 each on average; In2's p orbital along the axis of Vzz holds 0.74 electrons, and the two across it 0.70 each on average. These counts move charge from anions to cations, so they compare only between sites with like neighbours, and to about 0.03 electron. In our tests an imbalance of under 0.2 electron followed the gradient poorly.", "The gradient at Pd1, Pd2 and Pd3 is what is left of large parts that cancel. In our repeats of gradients over 0.3 × 10²¹ V/m² that passed our other checks, our DFT code's and VASP's sizes differed by over a quarter at 3 of 36 sites of Pd and 12 of 55 of Pt.", "At Sr, Pd1, Pd2, Pd3 and Sn, a coarser mesh of k-points may change the gradient by up to a quarter, or by 0.04 × 10²¹ V/m² where it is small."]}, "run_times": {"this_property": ["Our DFT code, r²SCAN single point with electric field gradients (10 atoms, 1,690 k-points): 30 s on 16 vCPUs (AMD EPYC).", "Our DFT code, r²SCAN single point with electric field gradients (10 atoms, 768 k-points): 56 s on 4 vCPUs (AMD EPYC).", "Our DFT code, r²SCAN single point (10 atoms, 384 k-points): 44 s on 4 vCPUs (AMD EPYC).", "Together these used 15 vCPU-minutes."]}}